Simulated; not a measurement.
{"formula": "Sc2Pt4GeSi", "space_group": "Amm2", "property": "plasma frequency and Fermi velocity", "method": {"name": "r²SCAN", "program": "The DFT code and BoltzTraP2 26.3.1", "known_error": "In our tests on 28 metals, its plasma frequencies missed the measured ones by 13% in the median and were mostly too high, most of all in the magnets Fe and FeSn, at 1.7 and 2.6 times the measured."}, "notes": ["BoltzTraP2 interpolated the bands from 283 irreducible k-points. The sums over the Fermi surface are at 300 K, without spin–orbit coupling. The plasma frequency is Drude's, unscreened. All electrons are taken to have one mean free path λ, which isn't calculated. Correlations that make electrons heavier are left out."], "values": {"plasma_frequency_eV": 3.68, "rms_fermi_velocity_1e5_m_per_s": 5.57, "resistivity_times_mean_free_path_1e-16_ohm_m2": 21.9, "lowest_plasma_frequency_eV": 2.68, "highest_plasma_frequency_eV": 4.96, "resistivity_times_mean_free_path_along_best_axis_1e-16_ohm_m2": 12.9, "resistivity_times_mean_free_path_along_worst_axis_1e-16_ohm_m2": 36.8}, "structure": {"cell": {"a": 7.05, "b": 3.691, "c": 9.987}, "sites": [["Sc", "2a", 0, 0, 0], ["Sc", "2b", 0.5, 0, 0.0899], ["Pt", "4c", 0.2078, 0, 0.6788], ["Pt", "4c", 0.3036, 0, 0.4073], ["Ge", "2a", 0, 0, 0.2803], ["Si", "2b", 0.5, 0, 0.8092]], "relaxed_in": "r²SCAN", "starting_structure": "a calculated one from the Open Quantum Materials Database"}, "ground_state": {"method": "r²SCAN", "program": "dft", "energy_above_hull_meV_per_atom": 7, "magnetic_order": "none"}, "notes_on_the_results": {"notes": ["The plasma frequency is 4.96 eV along b, 2.98 along a and 2.68 along c, with a root mean square of 3.68. On their own k-mesh, these sums have 0.27 states per eV and atom at the Fermi level.", "The resistivity times λ is 12.9 × 10⁻¹⁶ Ω m² along b, 31.0 along a and 36.8 along c, with a harmonic mean of 21.9."]}, "run_times": {"this_property": ["r²SCAN single point with band energies (8 atoms, 384 k-points, bands at 120 k-points): 33 s on 4 vCPUs (AMD EPYC).", "r²SCAN single point with band energies, 2 runs (8 atoms, 384 k-points): 14 s (bands at 283 k-points) and 23 s (bands at 320 k-points) on 16 vCPUs (AMD EPYC).", "BoltzTraP2, band interpolation and Boltzmann transport, 2 runs (8 atoms, 4 bands): 5 s (283 irreducible k-points) and 6 s (120 irreducible k-points) on 4 vCPUs (Intel Xeon).", "Together these used 13 vCPU-minutes."]}}